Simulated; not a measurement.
{"series": "Al(CH3)Br2*, on the clean faces of conductors", "what_changes": "the face", "about": "These values are gathered from the members' own records, and the series may have further members that aren't given here. A pair of members is compared in the methods that have both. The methods disagree on it if two put it in opposite orders, each by more than any stated margin, and it's otherwise too close to tell if one is within that margin. Signs are counted likewise. A percentage is null where the mean size is within the margin. Agreement between methods doesn't show that they're right.", "quantities": [{"quantity": "the energy of Al(CH3)Br2(g) → Al(CH3)Br2*, in eV", "methods_and_checks": ["Plane-wave PAW DFT. rev-vdW-DF2 made the structures and vibrations, from starts that learned potentials proposed, and r²SCAN+rVV10, optB88-vdW and RPBE are single points on those structures. optB88-vdW is close kin to rev-vdW-DF2, so their agreement shows little, and RPBE has no dispersion, so it binds large fragments too weakly. A star marks what is adsorbed. Each fragment is alone in its cell on a clean face, where a film that grows is crowded and rough. Energies are electronic, with no zero-point energy unless they say so. Against 9 binding energies of H, O and small molecules on Ru, Rh and Ir, derived from measurements, the mean absolute error was 0.33 eV (29% of the mean size) in rev-vdW-DF2, 0.49 (43%) in r²SCAN+rVV10, 0.33 (29%) in optB88-vdW and 0.29 (25%) in RPBE. In rev-vdW-DF2, all of them were too strong. RPBE's error is mostly that of NH₃ and two alkanes, which it binds too weakly or not at all. In rev-vdW-DF2, 7 differences between them of over 0.2 eV (0.61 on average) were 25% off, and 100% had the right sign. So rev-vdW-DF2 missed our pass mark (0.2 eV and 25%, with differences under 50% off and 85% right in sign). Trends between faces are barely tested. No measured case had a halogen, a precursor or a large ligand, or was on Mo or a compound. In all 26 whole reactions that were checked against tabulated enthalpies (of metal halides, carbonyls and RuO₄), all four methods put the way from the gaseous precursor to the film too far uphill, by a mean 1.6 to 1.9 eV a molecule (47% to 57% of the mean size). Their spread doesn't show this error, and how it's shared among the steps is unknown."], "members": [{"member": "Al₃Sc(111)", "note": "In DFT 2 of its 5 starts didn't stay whole, and the lowest of those became Al(CH3)Br* + Br*, so this minimum may be a high and short-lived one, whose energy is no guide to how strongly the face binds it.", "rev-vdW-DF2": -1.91, "r²SCAN+rVV10": -1.97, "optB88-vdW": -1.94, "RPBE": -0.94}, {"member": "Al₃Ta(110)", "rev-vdW-DF2": -2.09, "r²SCAN+rVV10": -2.21, "optB88-vdW": -2.07, "RPBE": -1.19}, {"member": "Al₃Ti(110)", "rev-vdW-DF2": -1.87, "r²SCAN+rVV10": -1.96, "optB88-vdW": -1.85, "RPBE": -0.99}, {"member": "Mo(111)", "rev-vdW-DF2": -3.72, "r²SCAN+rVV10": -4.21, "optB88-vdW": -3.61, "RPBE": -2.57}, {"member": "γ-TiAl(110)", "note": "In DFT 1 of its 5 starts didn't stay whole, and the lowest of those became Al(CH3)Br* + Br*, so this minimum may be a high and short-lived one, whose energy is no guide to how strongly the face binds it.", "rev-vdW-DF2": -1.8, "r²SCAN+rVV10": -1.93, "optB88-vdW": -1.8, "RPBE": -0.99}], "agreement": {"margin": 0.05, "all methods but RPBE": {"on_each_member's_sign": {"agree": 5, "disagree": 0}, "on_each_pair's_order": {"agree": 7, "disagree": 0, "too_close_to_tell": 3}}, "all methods": {"on_each_member's_sign": {"agree": 5, "disagree": 0}, "on_each_pair's_order": {"agree": 7, "disagree": 0, "too_close_to_tell": 3}}, "r²SCAN+rVV10 against rev-vdW-DF2": {"on_each_member's_sign": {"agree": 5, "disagree": 0}, "on_each_pair's_order": {"agree": 7, "disagree": 0, "too_close_to_tell": 3}, "mean_difference": -0.178, "mean_absolute_difference_as_percent_of_the_mean_size": 7.8, "mean_absolute_difference_in_changes_between_members_as_percent_of_their_mean_size": 22.2}, "optB88-vdW against rev-vdW-DF2": {"on_each_member's_sign": {"agree": 5, "disagree": 0}, "on_each_pair's_order": {"agree": 8, "disagree": 0, "too_close_to_tell": 2}, "mean_difference": 0.024, "mean_absolute_difference_as_percent_of_the_mean_size": 1.6, "mean_absolute_difference_in_changes_between_members_as_percent_of_their_mean_size": 7.4}, "RPBE against rev-vdW-DF2": {"on_each_member's_sign": {"agree": 5, "disagree": 0}, "on_each_pair's_order": {"agree": 7, "disagree": 0, "too_close_to_tell": 3}, "mean_difference": 0.942, "mean_absolute_difference_as_percent_of_the_mean_size": 41.4, "mean_absolute_difference_in_changes_between_members_as_percent_of_their_mean_size": 19.0}}}]}